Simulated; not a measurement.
{"formula": "Gd4B3C4", "space_group": "P2/m", "property": "orbital make-up of the electronic states", "method": {"name": "r²SCAN, with Löwdin's projections of the states", "program": "our DFT code", "known_error": "In our tests on 61 crystals, our DFT code and VASP agreed within 0.05 eV on a centre and 1 point on a share nine times in ten, but another choice of orbitals often changes a share by 10 to 60% of itself, and typically moves a centre by 0.1 eV, or by 0.3 for an early metal's d and 0.7 for a metal's p."}, "notes": ["Our DFT code projects the states on free atoms' orbitals, made orthogonal by Löwdin's method, and our own script averages over energy, so counts and shares are approximate.", "A shell's centre is the mean energy of the middle 80% of its filled states, over all its element's atoms, and its marks are the means around their 10% and 90% points. Its count includes its share of the bonds, so a formally empty shell has one too.", "r²SCAN puts Gd's filled 4f states about 3 eV too high, and its empty ones too low.", "Energies are from the Fermi level, and states are counted down to −12 eV, or −17 for Gd 5d, B 2p and C 2p. A shell may have gaps between its marks, so its centre is a mean and needn't be a level. Weight in a distant band can pull a mark far out, and the centre too.", "Densities of states are of both spins, and are converged to about 5%, except beside narrow peaks and in dips. Those at the Fermi level are averaged over about 0.1 eV, so beside a steep edge they take in its tail.", "The rest of the states lies in shells that aren't named, such as most elements' outer s, or in no orbital, as between the atoms. Most metals' empty p shells aren't projected on, so their neighbours' counts and shares take in part of that weight.", "The d shell of Gd is wide enough to take in part of the neighbours' states, so its weight in the filled states and at the Fermi level can be too high.", "These states are calculated without spin–orbit coupling, which would split Gd 4f.", "The remaining notes are on the crystal's structure and ground state.", "r²SCAN can choose the wrong magnetic order in a metal."], "caution": "The crystal's structure or ground state is in some doubt; see the notes after the results.", "structure": {"cell": {"a": 3.651, "b": 3.66, "c": 11.967, "beta": 97.18}, "sites": [["Gd", "2m", 0.2384, 0, 0.3466], ["Gd", "2n", 0.3522, 0.5, 0.8648], ["B", "1a", 0, 0, 0], ["B", "2n", 0.1788, 0.5, 0.5492], ["C", "2m", 0.1349, 0, 0.1208], ["C", "2n", 0.2676, 0.5, 0.6718]], "relaxed_in": "r²SCAN", "starting_structure": "a measured one from the Crystallography Open Database"}, "values": {"filled_shells": {"Gd 5d": {"electrons_per_atom": 1.9, "centre_eV": null, "lower_mark_eV": null, "upper_mark_eV": -0.7}, "Gd 4f": {"electrons_per_atom": 7.0, "centre_eV": -4.73, "lower_mark_eV": -4.9, "upper_mark_eV": -4.5}, "B 2p": {"electrons_per_atom": 2.3, "centre_eV": null, "lower_mark_eV": null, "upper_mark_eV": -1.8}, "C 2p": {"electrons_per_atom": 3.3, "centre_eV": -3.14, "lower_mark_eV": -5.6, "upper_mark_eV": -1.1}}, "states_at_the_fermi_level_per_eV_per_atom": 0.16, "mean_states_per_eV_per_atom_in_ranges_from_the_fermi_level": {"−1.5 to 0 eV": 0.28, "−0.3 to 0 eV": 0.17, "0 to 0.3 eV": 0.19, "0 to 1.5 eV": 0.27}, "shares_at_the_fermi_level_percent": {"Gd 5d": 47, "C 2p": 25, "B 2p": 19, "Gd 4f": 4, "the rest": 5}, "states_at_the_fermi_level_per_eV_per_atom_of_its_element": {"Gd 5d": 0.21, "Gd 4f": 0.019, "B 2p": 0.11, "C 2p": 0.11}}, "ground_state": {"method": "r²SCAN", "program": "our DFT code", "energy_above_hull_meV_per_atom": 5, "magnetic_order": "antiferromagnetic", "kind_of_order_is_decided_in_this_method": false}, "notes_on_the_results": {"notes": ["Part of Gd 5d lies far down, among the s bands, which pull its lower mark down to −9.7 eV, and can pull its centre too, which comes out at −3.31 eV, so neither is given as a value.", "Part of B 2p lies far down, among the s bands, which pull its lower mark down to −11.3 eV, and can pull its centre too, which comes out at −4.93 eV, so neither is given as a value.", "Within 1.5 eV of the Fermi level the density of states, per eV and atom and averaged over about 0.1 eV, is highest (0.43) at +1.30 eV. Within 1.5 eV of the Fermi level it is lowest (0.16) at −0.05 eV.", "The remaining notes are on the crystal's structure and ground state.", "The crystal's relaxation began in space group P-1 with 11 atoms in the primitive cell, and ended within 0.03 Å of the higher symmetry of space group P2/m.", "The magnetic order is undecided, since the lowest states are too close to rank with confidence."]}, "run_times": {"this_property": ["Our DFT code, r²SCAN single point with density of states (22 atoms, 300 k-points, 972-point k-mesh for the density of states, spin-polarised): 11 min on 16 vCPUs (Intel Xeon)."]}}